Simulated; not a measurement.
{"formula": "Ru2MnGa", "space_group": "P4/mmm", "property": "optical response and colour of a metal", "method": {"name": "r²SCAN", "program": "dft", "known_error": "In our tests on 21 metals, its reflectance near 633 nm missed the measured one by 4 percentage points in the median, but by 19 to 28 in copper, TiN and AuAl₂, and in an earlier test by 38 in VN."}, "notes": ["The spectrum is that of independent particles, without local fields or spin–orbit coupling. The free electrons' damping isn't calculated, but taken as 0.1 eV. The transitions between bands are smeared by 0.1 eV, and their lifetimes, which would smooth peaks and dips, are left out.", "A reflectance is a flat surface's at normal incidence, and the colour is that of its mirror reflection in daylight. They and ε are means over polarisations. The film is free-standing and has that mean ε, and the sunlight is AM1.5G. The sphere is far smaller than the wavelength, and a value for a range is a mean over photon energy.", "These are the figures of the magnetic order that is given, and can change much with that order. The plasma energy and colour can be far off if the moments are false.", "The lowest plasmon is taken as the first energy at which ε₁ rises through zero with an ε₂ under 2, or under 5 if that zero is sharp. The strongest peak of energy loss can lie far higher. Over 8 eV ε₁ often grazes zero, so the plasmon can be many eV wide, and another zero could have counted. Its energy hasn't been tested against measurement.", "The remaining notes are on the crystal's structure and ground state.", "r²SCAN can give a metal moments that are too large, or that the real one lacks, and can choose the wrong order."], "structure": {"cell": {"a": 2.988, "c": 5.973}, "sites": [["Ru", "2g", 0, 0, 0.2475], ["Mn", "1c", 0.5, 0.5, 0], ["Ga", "1d", 0.5, 0.5, 0.5]], "relaxed_in": "r²SCAN", "starting_structure": "a calculated one from the Open Quantum Materials Database"}, "values": {"unscreened_plasma_energy_of_free_electrons_eV": 4.35, "least_unscreened_plasma_energy_over_polarisations_eV": 1.61, "polarisation_of_plasmon_and_onset": "across c", "lowest_plasmon_eV": 20.04, "interband_onset_eV": null, "reflectance_percent": {"450 nm": 54, "550 nm": 57, "633 nm": 59, "650 nm": 59}, "permittivity_at_633_nm": {"ε1": -1.3, "ε2": 27}, "interband_ε2": {"0.5 eV": 32, "0.75 eV": 46, "1 eV": 42, "1.25 eV": 45, "1.5 eV": 37, "2 eV": 26, "3 eV": 21, "5 eV": 9.2}, "plasmonic_quality_−ε1/ε2_at_633_nm": 0.05, "colour_CIELAB": {"L*": 80, "a*": 0, "b*": 2, "C*": 2}, "sunlight_absorbed_by_an_opaque_piece_percent": 39, "daylight_through_a_10_nm_film_percent": 17, "width_of_hyperbolic_range_eV": 0.19, "absorption_of_a_small_sphere_in_water_um2_per_um3": {"400 to 700 nm": 11, "700 to 1350 nm": 3.6}, "mean_interband_ε2_from_800_to_2500_nm": 42}, "ground_state": {"method": "r²SCAN", "program": "dft", "energy_above_hull_meV_per_atom": 57, "magnetic_order": "antiferromagnetic"}, "notes_on_the_results": {"notes": ["The free electrons' plasma energy is 4.35 eV (5.2 across c and 1.6 along c). The plasmon is given for light polarised across c, where the crystal conducts best. That polarisation's ε₁ first rises through zero at 0.97 eV, but with an ε₂ of 42 that is too damped to count as a plasmon. The lowest zero that is sharp, or has little loss, is the plasmon at 20.04 eV.", "Up to 8 eV, the mean ε₂ of the transitions between bands has a local peak of 44 at 1.2 eV. For light polarised across c, the ε₂ of the transitions between bands is already over 1 at 0.3 eV, the lowest energy that is looked at, so no onset is given. A clear window, in which it stays under 1 just above the plasmon, is looked for only where the plasmon lies under 5 eV.", "At 633 nm, by axis, ε is 1.2 + 24i across c and −6.3 + 34i along c. Depending on the polarisation, it reflects 56% across c and 65% along c, a contrast of 9 points.", "The absorption of a small sphere of it in water has no strong, clear peak between 0.5 and 5 eV, but rises to 57 μm² per μm³ by 5 eV. The sphere's plasmon needs ε₁ near −3.5 and a small ε₂.", "From 0.3 eV, the lowest energy that is looked at, to 0.49 eV the crystal is hyperbolic: ε₁ is negative for one polarisation and positive for another, and in both larger in size than ε₂. The loss matters least at 0.32 eV, where ε is −193 + 111i across c and 49 + 22i along c. Its upper end is set by the negative ε₁, and just beyond it ε is −49 + 53i across c.", "The remaining notes are on the crystal's structure and ground state.", "The crystal lies 57 meV per atom above another structure of this formula, one from the Materials Project in space group Fm-3m."]}, "run_times": {"this_property": ["r²SCAN single point with independent-particle optics (8 atoms, 1,936 k-points, 484-point k-mesh for the optics, 125 bands, k·p interpolation between the k-points, spin-polarised): 37 s on 16 vCPUs (AMD EPYC)."]}}